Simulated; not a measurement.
{"formula": "Ag3PS4", "space_group": "P-43n", "property": "piezoelectric response", "method": {"name": "r²SCAN, from the Berry phases and stresses of strained cells, the Born charges and the vibrations at Γ, at 0 K", "program": "dft", "known_error": "In our tests of r²SCAN on three crystals like wurtzite, d₃₃ was 2 to 20% from the measured one, and a soft crystal's coefficients, or those whose electrons' and atoms' parts largely cancel, can be much further off."}, "notes": ["The remaining notes are on the crystal's structure and ground state.", "r²SCAN puts Cu's and Ag's filled d levels too high, so such a compound's gap is typically 0.6 to 1.1 eV too narrow, and can close."], "values": {"largest_longitudinal_e_C_per_m2": null, "largest_longitudinal_d_pC_per_N": null, "largest_shear_d_pC_per_N": null, "size_of_hydrostatic_d_pC_per_N": null, "largest_longitudinal_g_mV_m_per_N": null, "largest_thickness_coupling_k2_percent": null, "largest_shear_thickness_coupling_k2_percent": null, "largest_clamped_film_e31f_C_per_m2": null, "largest_harvesting_figure_GPa": null, "e_C_per_m2": null, "d_pC_per_N": null}, "structure": {"cell": {"a": 6.926}, "sites": [["Ag", "6c", 0.25, 0.5, 0], ["P", "2a", 0, 0, 0], ["S", "8e", 0.1718, 0.1718, 0.1718]], "relaxed_in": "r²SCAN", "starting_structure": "a calculated one from the Open Quantum Materials Database"}, "ground_state": {"method": "r²SCAN", "program": "dft", "energy_above_hull_meV_per_atom": 27, "magnetic_order": "none"}, "notes_on_the_results": {"notes": ["No reliable coefficients were found. The lowest vibration at Γ has a frequency of 9i cm⁻¹, which is within its error of zero, so the calculation can't tell whether the crystal would distort. That vibration's kinetic energy is 100% Ag.", "The remaining notes are on the crystal's structure and ground state.", "The crystal lies 27 meV per atom above another structure of this formula, a measured one (COD 1510028) in space group Pmn2_1."]}, "run_times": {"this_property": ["r²SCAN DFPT Γ-point phonons, permittivity and Born charges with their ground state (16 atoms, 5×5×5 k-mesh, further k-points of its own for the field's response): 79 s on 16 vCPUs (AMD EPYC)."]}}